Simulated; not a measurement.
{"material": "amorphous Hf₅₁La₂₉Sc₂₀ oxynitride with 50% N", "nominal_atomic_percent": {"Hf": 21.21, "La": 12.06, "N": 29.2, "O": 29.2, "Sc": 8.32}, "how_its_cells_were_made": "The learned potential PET-MAD-S 1.6 cooled 6 melts of about 99 atoms (starting temperature 4200 to 4500 K) at 93 to 99 K/ps, with its pressure corrected to DFT's, to 45% of their starting temperature, and then to 300 K in a few ps. VASP, in r²SCAN+rVV10 without spin, then relaxed each glass's atoms and volume at 0 K. Springs kept the hot anions from pairing. So fast a quench leaves more disorder than a real glass has, and the composition may really crystallise or unmix.", "cell": "Number 1 of 6. One cell's values scatter about the glass's.", "atoms_in_the_cell": {"Hf": 20, "La": 12, "N": 28, "O": 28, "Sc": 8}, "structure": {"method": "A learned potential's quench, last relaxed in r²SCAN+rVV10 by our DFT code.", "cubic_cell_side_angstrom": 11.146, "positions_angstrom": {"Hf": [[5.23, 1.24, 2.72], [1.33, 8.95, 10.11], [2.47, 10.81, 7.83], [6.82, 7.37, 7.35], [8.31, 1.13, 3.3], [3.31, 6.97, 0.54], [8.91, 4.07, 1.58], [2.95, 7.15, 7.71], [8.16, 7.28, 4.17], [6.04, 3.33, 0.39], [4.01, 4.56, 2.6], [6.62, 3.97, 4.21], [2.69, 10.32, 4.71], [6.35, 6.29, 1.4], [8.36, 9.56, 1.77], [1.8, 10.49, 1.89], [4.55, 6.83, 4.64], [9.09, 6.76, 10.55], [8.05, 1.96, 6.19], [9.89, 7.87, 7.83]], "La": [[8.51, 3.37, 9.27], [5.43, 1.2, 8.14], [10.67, 0.85, 7.51], [2.55, 4.0, 5.77], [4.23, 4.69, 9.32], [0.2, 2.31, 3.98], [0.64, 5.37, 9.38], [10.46, 9.91, 4.66], [4.9, 9.16, 2.12], [9.74, 4.98, 6.15], [10.37, 0.69, 0.26], [6.14, 10.09, 5.38]], "N": [[5.61, 3.31, 2.52], [3.1, 9.07, 8.49], [8.05, 7.8, 9.05], [9.69, 10.96, 2.44], [6.6, 1.53, 4.59], [6.31, 9.31, 7.53], [6.77, 11.01, 2.19], [7.85, 0.95, 7.95], [0.87, 10.76, 9.18], [6.03, 3.16, 9.47], [9.44, 0.94, 5.08], [4.9, 6.72, 7.94], [7.63, 5.23, 0.21], [1.37, 8.76, 3.52], [4.6, 5.01, 0.56], [4.38, 6.7, 2.62], [3.28, 1.23, 9.05], [1.75, 0.87, 0.57], [5.66, 10.61, 9.95], [3.05, 9.19, 0.53], [8.65, 7.05, 6.24], [4.71, 4.75, 4.65], [7.57, 5.5, 3.13], [10.88, 7.64, 9.71], [8.05, 2.4, 0.64], [5.08, 1.49, 0.68], [3.7, 11.09, 2.97], [2.57, 6.86, 9.83]], "O": [[1.18, 2.22, 6.11], [0.61, 4.94, 4.83], [9.55, 9.77, 7.47], [2.81, 6.72, 5.64], [10.35, 5.16, 0.37], [10.74, 2.28, 9.6], [7.0, 8.03, 2.29], [9.35, 7.84, 1.11], [8.74, 3.13, 3.46], [9.53, 5.46, 8.63], [8.2, 9.33, 4.07], [1.25, 10.36, 6.22], [4.21, 8.93, 4.57], [7.44, 3.94, 6.07], [8.43, 10.36, 10.98], [3.89, 0.02, 6.22], [1.93, 3.87, 10.68], [1.17, 0.27, 3.7], [2.25, 3.69, 2.86], [0.39, 7.14, 6.8], [2.4, 5.02, 7.79], [0.39, 9.43, 0.77], [6.33, 7.52, 5.23], [1.55, 6.33, 1.46], [10.22, 7.27, 3.81], [10.73, 2.99, 1.74], [5.35, 7.63, 0.08], [9.61, 2.96, 7.12]], "Sc": [[1.62, 1.96, 10.01], [3.8, 0.22, 10.85], [1.04, 4.28, 1.26], [0.93, 6.97, 4.85], [7.83, 10.03, 8.77], [5.01, 8.72, 9.42], [0.17, 7.77, 2.01], [6.86, 0.53, 0.14]]}}, "density": {"method": "The volume that VASP's r²SCAN+rVV10 gave after the learned potential's quench.", "known_error": "It was 4% from the measured density (root mean square) in 45 oxide glasses and dense films.", "g_per_cm3": 7.72}, "thermal_conductivity": {"method": "Calculated by the harmonic theory of Allen and Feldman, in r²SCAN+rVV10 without spin, by our plane-wave PAW DFT code. That relaxed the cell's atoms again at its volume, to 0.003 eV/Å, and found its force constants by perturbation theory, at 500 eV and Γ. They were interpolated to 4×4×4 wavevectors, with the long-ranged forces of the Born charges. A mode's diffusivity sums its couplings to the others by the heat flux, and we gave that sum's delta function a Gaussian's standard deviation of 1 meV, which is four spacings of the lower half of the modes. The modes have Bose–Einstein statistics, and the structure is frozen at every temperature. Anharmonicity, the long free paths of sound waves, any electrons' heat and a film's interfaces are left out.", "known_error": "It usually reads low, and it failed its check on films. For about 55 bulk oxide glasses at room temperature, it gave a median 0.8 of the measured value, and 0.65 to 1.1 for eight in ten. About a quarter of those were measured as diffusivities, which we multiplied by our own heat capacities. For 19 oxide and nitride films the median was 0.8 too, but that range was 0.5 to 1.6, and it predicted the changes between one laboratory's films no better than assuming none. In–Zn and In–Ga–Zn oxides read 0.45 to 0.75, and no oxide of Hf or Zr could be checked. Other temperatures are nearly unchecked, and the cold values can be much lower still, as Si₃N₄'s was at 100 K.", "cautions": ["Some of these results are doubtful; see the notes after them."], "at_300_k_w_per_m_k": 0.771, "along_x_y_and_z_at_300_k_w_per_m_k": [0.796, 0.762, 0.754], "by_temperature_w_per_m_k": {"100 K": 0.401, "150 K": 0.542, "200 K": 0.646, "250 K": 0.719, "300 K": 0.771, "400 K": 0.834, "500 K": 0.868, "600 K": 0.888}, "notes_on_the_results": {"cautions": ["In this cell, some interpolated modes away from Γ are imaginary, and are left out."]}}, "dielectric_response": {"method": "Perturbation theory in r²SCAN+rVV10 by our DFT code, on a shifted 2×2×2 mesh, with the ions' part from the harmonic modes at Γ. One soft mode can dominate that part in a cell.", "known_error": "These weren't themselves checked against measurements. In 356 oxide cells both constants were a median 2% above those of a method in VASP, whose static constant erred by about 25% against measured oxides. That one was 1.6 to 1.8 times too high for five of nine films with much La or Zr, and only 0.4 to 0.6 of the four highest measured constants, those of Nb₂O₅, SrTa₂O₆, LaLuO₃ and a bismuth borate.", "electronic_dielectric_constant": 5.94, "static_dielectric_constant": 24.8, "mean_born_charges_e": {"Hf": 4.57, "La": 4.23, "N": -3.33, "O": -2.78, "Sc": 3.61}}, "run_times": ["r²SCAN+rVV10 relaxation, perturbation theory with a field and Allen–Feldman sums in our DFT code (96 atoms): 752 s on 16 vCPUs (AMD EPYC)."]}